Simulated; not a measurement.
{"formula": "LiScGeO4", "space_group": "Pnma", "property": "lattice thermal conductivity", "of": {"temperature_K": 600}, "method": {"name": "the phonons' Boltzmann equation with three-phonon, four-phonon and isotope scattering, and wave-like tunnelling between branches, on forces from r²SCAN", "program": "The DFT code, phono3py 4.13 and FourPhonon 1.3, with our own scripts for the force constants", "known_error": "In our tests near 300 K, some in PBEsol, crystals that were too anharmonic for this method or had imaginary modes came out at 0.3 to 4 times the measured value."}, "notes": ["The crystal is taken as perfectly ordered, and any mixing of its elements on one kind of site, as in a solid solution, would usually lower the conductivity, and greatly if their masses differ widely.", "An element's sites are numbered in the order in which the structure lists them.", "Wavevectors q are in the reciprocal axes of the conventional cell.", "The remaining notes are on the crystal's structure and ground state.", "The gap in r²SCAN is typically 20 to 30% too narrow, by our tests."], "caution": "Some of these results are doubtful; see the notes after them.", "values": {"conductivity_W_per_m_K": null}, "structure": {"cell": {"a": 10.653, "b": 5.992, "c": 4.963}, "sites": [["Li", "4a", 0, 0, 0], ["Sc", "4c", 0.2285, 0.25, 0.4966], ["Ge", "4c", 0.4105, 0.25, 0.052], ["O", "4c", 0.0585, 0.25, 0.2982], ["O", "4c", 0.4037, 0.25, 0.7047], ["O", "8d", 0.1723, 0.5296, 0.7155]], "relaxed_in": "r²SCAN", "starting_structure": "a calculated one from the Materials Project"}, "ground_state": {"method": "r²SCAN", "program": "dft", "energy_above_hull_meV_per_atom": 5, "magnetic_order": "none"}, "notes_on_the_results": {"notes": ["The conductivity isn't settled, since at 600 K the calculated widths of its phonons are on average 25.9% of their frequencies, counting none as over 100%, and we trust this perturbation theory only up to 8%. Without four-phonon scattering, whose calculated rates are unsure once they are so high, the mean width would be 9.4%. The fitted force constants give no imaginary phonon.", "The solution itself came to 1.33 W/(m K), as a mean over directions. That and the figures below may be far off, and count as no values. In our tests, crystals that were too anharmonic mostly came out at 0.4 to 0.9 times their measured conductivities, but CuI at 4 times. The force constants were fitted to the forces in 50 randomly displaced supercells, with Born charges found by perturbation theory with r²SCAN.", "By direction, the solution came to 1.28 W/(m K) along a, 1.44 along b and 1.27 along c.", "The heat capacity is 3.36 MJ/(m³ K). In displacements as large as classical thermal motion's, the cubic forces are 21% of the harmonic ones. The strongest bonds set that figure, which says little of a loosely held atom. Over all the modes, most of which carry little heat, the phonons' widths are on average 25.9% of their frequencies, and would be 9.4% without four-phonon scattering. Four-phonon collisions make 42% of the scattering of those that carry the heat.", "Half of the heat is carried by phonons below 62 cm⁻¹, and nine tenths below 672, in a spectrum that reaches 865 and whose widest gap runs from 598 to 652. Half is carried by free paths of over 2.7 nm, in modes that hold 0.37% of the heat capacity. Half is carried by phonons that are faster than 3.5 km/s, and half by those that live longer than 0.80 ps. These medians follow whichever modes still carry the heat, so more scattering can raise them.", "By frequency, in steps of 100 cm⁻¹ from zero, the shares of the heat are 57, 14, 4, 4, 4, 3, 6 and 4%, with 3% above 800. By branch, counted from the lowest at each wavevector, the first 6 carry 13, 37, 5, 1, 2 and 3%, and the other 78 together 40%.", "These are the 8 modes with the largest shares of the heat on this mesh of 189 wavevectors, each with its number of equivalent wavevectors, its frequency, speed and lifetime, and their joint share: branch 2 at q = (0, 1/7, 1/9), ×4, 47 cm⁻¹, 4.2 km/s, 5.7 ps, 7.9%; branch 2 at q = (1/3, 0, 1/9), ×4, 53 cm⁻¹, 3.9 km/s, 5.1 ps, 7.8%; branch 2 at q = (0, 0, 1/9), ×2, 28 cm⁻¹, 3.7 km/s, 12 ps, 6.7%; branch 2 at q = (0, 1/7, 0), ×2, 32 cm⁻¹, 3.9 km/s, 6.4 ps, 4.5%; branch 1 at q = (0, 1/7, 1/9), ×4, 42 cm⁻¹, 3.6 km/s, 3.0 ps, 3.2%; branch 2 at q = (1/3, 0, 0), ×2, 40 cm⁻¹, 3.6 km/s, 3.2 ps, 2.8%; branch 1 at q = (0, 1/7, 0), ×2, 28 cm⁻¹, 3.6 km/s, 4.7 ps, 2.8%; branch 3 at q = (0, 1/7, 0), ×2, 56 cm⁻¹, 6.7 km/s, 1.2 ps, 2.5%. The modes nearest Γ also stand for the longer waves that the mesh misses, so their shares, and those of the lowest frequencies, depend on the mesh. The four-phonon rates are sampled at random, so the lifetime and share of a mode that is scattered mostly that way can be far off.", "It would be 55% higher without four-phonon scattering, the same with one isotope of each element, and the same by relaxation times. Tunnelling between modes gives 63% of it, or 0.84 W/(m K), which is left out of the shares of the heat above. Our own correction for the longest sound waves, which phono3py's mesh samples poorly, gives 6% of the conductivity. In grains of 100 nm, whose walls scatter every phonon, it is 1.28 W/(m K), or 96% as much. That includes 0.84 W/(m K) of tunnelling, which was calculated again with the walls' scattering added to the modes' widths. Of the heat in those grains, tunnelling aside, half is carried below 94 cm⁻¹ and nine tenths below 680, and the lowest three branches carry 50%. With tunnelling, the conductivity within such a grain is 1.25 W/(m K) along a, 1.39 along b and 1.20 along c. Tunnelling isn't calculated again for the mean values without four-phonon scattering and with one isotope of each element, but is held at 0.84 W/(m K).", "By the fitted force constants, the lowest optical mode at Γ is 65 cm⁻¹, with 56% of its kinetic energy on Li, 21% on O (17% on O3) and 18% on Ge; and the lowest mode of the waves that double the cell, at q = (1/2, 0, 0), is 53 cm⁻¹, moving the atoms mostly along b, with 33% of its kinetic energy on Ge, 31% on O (20% on O3), 19% on Li and 17% on Sc. A mode can be low because its atoms are heavy, so these shares needn't show which atom is held most loosely.", "At 600 K its phonons are strongly damped. Heat then also shifts their frequencies, which is left out, and can change the value by a third or more.", "A separate calculation of its harmonic spectrum, by frozen waves, found no imaginary mode at its own wavevectors."]}, "run_times": {"this_property": ["Drawing of randomly displaced supercells: 2 s on 4 vCPUs (AMD EPYC).", "r²SCAN single point, 54 runs: from 8 s (84 atoms, 4 k-points) to 27 s (140 atoms, 6 k-points) on 16 vCPUs (AMD EPYC), summing to 12 min.", "r²SCAN DFPT permittivity and Born charges with their ground state (28 atoms, 36 k-points, further k-points of its own for the field's response): 22 s on 16 vCPUs (AMD EPYC).", "phono3py and FourPhonon, phonon Boltzmann transport with three-phonon scattering and randomly sampled four-phonon processes, after a fit of force constants to given forces (28 atoms, 189 three-phonon q-points): 5.9 min on 16 vCPUs (AMD EPYC).", "Together these used 4.9 vCPU-hours."]}}